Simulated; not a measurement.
{"formula": "CaV(CO3)2", "space_group": "R-3", "property": "Bader charges", "method": {"name": "r²SCAN+U (U = 1 eV on V), with Bader's analysis of the density", "program": "our DFT code", "known_error": "In our tests on over 100 crystals, our DFT code's and VASP's mean charges of an element differed by 0.01 e in the median, and by about 0.3 e at most, in perchlorates, where our DFT code's match a calculation with all the electrons."}, "notes": ["A Bader charge is not an oxidation state: in a salt it's usually smaller, and in an alloy it also counts how the atoms share the space.", "Our own script averages the atoms' charges, and gives any maximum of the density on a bond between two like atoms of a non-metal or metalloid to those atoms.", "The remaining notes are on the crystal's structure and ground state.", "In our tests on oxides, the gap in r²SCAN with a U missed measured ones by 0.5 eV on average, and was about as often too wide as too narrow.", "r²SCAN+U can choose the wrong magnetic order, or give one to a crystal that really has none."], "caution": "The crystal's structure or ground state is in some doubt; see the notes after the results.", "structure": {"cell": {"a": 4.872, "c": 16.019}, "sites": [["Ca", "3a", 0, 0, 0], ["V", "3b", 0, 0, 0.5], ["C", "6c", 0, 0, 0.2438], ["O", "18f", 0.0224, 0.2744, 0.2447]], "relaxed_in": "r²SCAN+U (U = 1 eV on V)", "starting_structure": "a calculated one from the Open Quantum Materials Database"}, "values": {"mean_charges_e": {"Ca": 1.67, "V": 1.6, "C": 2.37, "O": -1.34}, "mean_basin_volumes_Å3": {"Ca": 11.9, "V": 10.3, "C": 3.1, "O": 13.6}}, "ground_state": {"method": "r²SCAN+U", "program": "our DFT code", "energy_above_hull_meV_per_atom": 15, "magnetic_order": "ferromagnetic", "kind_of_order_is_decided_in_this_method": false}, "notes_on_the_results": {"notes": ["The remaining notes are on the crystal's structure and ground state.", "The magnetic order is undecided, since the lowest states are too close to rank with confidence.", "The gap depends on the order: in r²SCAN+U and on the same k-points, another state, with opposed spins and no net moment, has a gap that is 0.08 eV wider."]}, "run_times": {"this_property": ["Our DFT code, r²SCAN+U single point with Bader charges (10 atoms, 8×8×8 k-mesh, spin-polarised): 14 s on 16 vCPUs (AMD EPYC)."]}}